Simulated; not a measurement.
{"formula": "CsGaGeO4", "space_group": "P6_3", "property": "refractive index and optical absorption", "method": {"name": "r²SCAN by independent particles, moved to HSE06's gap, without excitons, local fields, phonons or spin–orbit coupling", "program": "dft", "known_error": "In our tests on 54 crystals with direct gaps over 1.2 eV, it missed the refractive index measured below the gap by 3% on average, while Abbe numbers were about a quarter too high, and absorption near the edge was often only half the measured."}, "notes": ["The remaining notes are on the crystal's structure and ground state.", "The gap in r²SCAN is typically 20 to 30% too narrow, by our tests."], "values": {"refractive_index_at_long_wavelengths": 1.66, "electronic_permittivity": 2.77, "refractive_index_at_589_nm": 1.68, "refractive_index_at_589_nm_by_polarisation": {"across c": 1.69, "along c": 1.67}, "birefringence_at_long_wavelengths": 0.017, "birefringence_at_589_nm": 0.017, "abbe_number": 49, "onset_of_direct_absorption_at_1_per_μm_eV": 5.67, "onset_above_band_gap_eV": 0.49, "onset_of_direct_absorption_at_10_per_μm_eV": 6.09, "direct_absorption_at_589_nm_per_μm": 0, "efficiency_of_an_ideal_solar_cell_0.5_μm_thick_by_direct_absorption_percent": 0.0}, "structure": {"cell": {"a": 5.508, "c": 9.316}, "sites": [["Cs", "2a", 0, 0, 0], ["Ga", "2b", "1/3", "2/3", 0.1901], ["Ge", "2b", "1/3", "2/3", 0.8064], ["O", "2b", "1/3", "2/3", 0.9934], ["O", "6c", 0.01, 0.6168, 0.7478]], "relaxed_in": "r²SCAN", "starting_structure": "a calculated one, made by putting other elements into a structure from the Materials Project or the Crystallography Open Database and relaxing it with the learned potential PET-OMat"}, "ground_state": {"method": "r²SCAN", "program": "dft", "energy_above_hull_meV_per_atom": 16, "magnetic_order": "none"}, "notes_on_the_results": {"notes": ["Every transition is moved up by 1.18 eV, which makes the least direct gap 5.24 eV, as in HSE06. The band gap in HSE06 is 5.18 eV, and without phonons nothing is absorbed between the two.", "The transition across r²SCAN's least direct gap, at Γ, is weak: its Kane energy 2|p|²/m is 0.13 eV, as a mean over polarisations (0.19 across c and 0.00 along c). That is summed over the 2 transitions within about 0.03 eV of the lowest. The first transition at that point whose mean Kane energy is 1 eV or more lies 0.40 eV higher.", "Direct absorption that is under 1 per μm, but can still matter in a thick piece, begins at the least direct gap of 5.24 eV.", "The polarisations' onsets lie close together: their spread, from where one reaches 1 per μm to where all do, is 0.08 eV.", "Up to 12 eV, the mean ε₂, smoothed by 0.1 eV, has peaks of 2.1 at 7.6 eV and 2.4 at 10.9 eV.", "The onsets share the error of HSE06's gap. In our tests on crystals other than halides to which it gave 4 to 6 eV, HSE06 missed 14 measured band gaps by 0.4 eV on average, nearly always too narrow, and 28 edges of absorption by as much, either way."]}, "run_times": {"this_property": ["HSE06 single point with band energies (14 atoms, 32 k-points, bands at 3 k-points): 24 s on 16 vCPUs (Intel Xeon).", "r²SCAN single point with independent-particle optics (14 atoms, 75 k-points, 110 bands, k·p interpolation between the k-points): 53 s on 4 vCPUs (Intel Xeon).", "r²SCAN single point with independent-particle optics (14 atoms, 75 k-points, 1 k-point for the optics, 28 empty bands): 20 s on 4 vCPUs (Intel Xeon).", "Together these used 11 vCPU-minutes."]}}